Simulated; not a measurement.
{"formula": "Y2PdPt2", "space_group": "P4/mbm", "property": "electric field gradients and quadrupole couplings", "method": {"name": "r²SCAN", "program": "our DFT code", "known_error": "These runs use's own PAW data, which differ from the ground state's."}, "notes": ["The gradients are for atoms at rest. Vzz is the tensor's principal value of largest size. A coupling is the size of eQVzz/h, for the isotope's tabulated quadrupole moment Q (Stone, IAEA, INDC(NDS)-0833, 2021).", "Spin–orbit coupling is left out, which can move the gradients at and beside Pt. In our tests it moved some heavy elements' by next to nothing, and Bi's in Bi₂Se₃ by over half.", "We haven't compared a gradient at Pt with measurement, so the known error doesn't cover it."], "caution": "Some of these results are doubtful; see the notes after them.", "structure": {"cell": {"a": 7.498, "c": 3.697}, "sites": [["Y", "4g", 0.1736, 0.6736, 0], ["Pd", "2b", 0, 0, 0.5], ["Pt", "4h", 0.3697, 0.8697, 0.5]], "relaxed_in": "r²SCAN", "starting_structure": "a calculated one from the Alexandria database"}, "values": {"sites": {"Y": {"Vzz_1e21_V_per_m2": 5.67, "asymmetry": 0.88}, "Pd": {"Vzz_1e21_V_per_m2": 6.78, "asymmetry": 0.0, "isotope": "105Pd", "quadrupole_coupling_size_MHz": 108, "highest_NQR_line_MHz": 32.5}, "Pt": {"Vzz_1e21_V_per_m2": 30.9, "asymmetry": 0.18, "Vzz_axis": "along c"}}}, "ground_state": {"method": "r²SCAN", "program": "our DFT code", "energy_above_hull_meV_per_atom": 76, "magnetic_order": "none"}, "notes_on_the_results": {"notes": ["By Löwdin's projections in our DFT code, Pt's d orbitals hold 9.09 electrons, and dxy + dx²−y² − (dxz + dyz)/2 − dz² is +0.02, with z along the axis of Vzz. These counts move charge from anions to cations, so they compare only between sites with like neighbours, and to about 0.03 electron. A positive imbalance makes Vzz more positive, but uneven p orbitals, which aren't counted, often outweigh it.", "The gradient at Pd and Pt is what is left of large parts that cancel. In our repeats of gradients over 0.3 × 10²¹ V/m² that passed our other checks, our DFT code's and VASP's sizes differed by over a quarter at 3 of 36 sites of Pd.", "At Y and Pd, a coarser mesh of k-points may change the gradient by up to a quarter, or by 0.04 × 10²¹ V/m² where it is small.", "Where the asymmetry is near 1, Vzz's sign and axis say little."]}, "run_times": {"this_property": ["Our DFT code, r²SCAN single point with electric field gradients (10 atoms, 1,944 k-points): 2.4 min on 4 vCPUs (Intel Xeon).", "Our DFT code, r²SCAN single point with electric field gradients on a coarser k-mesh as a check (10 atoms, 882 k-points): 77 s on 4 vCPUs (Intel Xeon).", "Our DFT code, r²SCAN single point (10 atoms, 448 k-points): 41 s on 4 vCPUs (Intel Xeon).", "Together these used 17 vCPU-minutes."]}}